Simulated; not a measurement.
{"formula": "RbGdTe4", "space_group": "P4/nbm", "property": "magnetocrystalline anisotropy and orbital moments", "method": {"name": "r²SCAN with spin–orbit coupling, in the projected form, by second variation, and then self-consistently", "program": "dft", "known_error": "On insulators of Gd and Eu in our tests, the results that passed our checks missed the measured anisotropy by up to 0.4 meV for each such atom. r²SCAN has no unique form for spins that can tilt. On 60 random magnets with small cells, in the DFT code but with older PAW data and coarser k-meshes, the spin–orbit part in its multicollinear form, which we trust less, differed from the projected form's by a median of 21%, and had the other sign for 6."}, "notes": ["In the calculated order, spins are opposed in half of the Gd–Gd pairs at 4.86 Å and in all at 6.87 Å. The real crystal's pattern can be another.", "A half-filled f shell has next to no orbital moment, so its own anisotropy is small. In our tests on gadolinium and on compounds of it and of europium, the results that passed our checks missed the measured anisotropy by up to 0.4 meV for each such atom in insulators, in r²SCAN, and by up to 1.8 in metals, in PBEsol.", "The anisotropy is for 0 K, and includes the dipolar energy. We haven't tested the orbital moments against measurements.", "The remaining notes are on the crystal's structure and ground state.", "r²SCAN+rVV10 can choose the wrong magnetic order, or give one to a crystal that really has none."], "caution": "The crystal's structure or ground state is in some doubt; see the notes after the results.", "structure": {"origin_choice": 2, "cell": {"a": 6.871, "c": 8.988}, "sites": [["Rb", "2a", 0.25, 0.25, 0], ["Gd", "2b", 0.25, 0.25, 0.5], ["Te", "8m", 0.1061, 0.8939, 0.2949]], "relaxed_in": "r²SCAN+rVV10", "starting_structure": "a measured one from the Crystallography Open Database"}, "values": {"anisotropy_constant_MJ_per_m3": 0.18, "anisotropy_energy_meV_per_magnetic_atom": 0.24, "easy_axis": "[110]", "hard_axis": "c", "direction_is_clear_of_the_known_error": false, "orbital_moments_μB": {"spins along [110]": {"Gd": 0.021, "Te": 0.001}, "spins along [1 −1 0]": {"Gd": 0.024, "Te": 0.004}}}, "ground_state": {"method": "r²SCAN+rVV10", "program": "dft", "energy_above_hull_meV_per_atom": 0, "magnetic_order": "antiferromagnetic"}, "notes_on_the_results": {"notes": ["Spin–orbit coupling is added to the collinear state by second variation, and then self-consistently. In r²SCAN the spin moments within atomic spheres are Gd ±7.06 μB. Without spin–orbit coupling, and on a rough k-mesh, the gap is about 0.5 eV. With the coupling, the narrowest in the self-consistent runs is 0.48 eV.", "The easiest direction comes out as [110]. Spins along [1 −1 0] cost 0.243 meV per magnetic atom more, and along c, the hardest, 0.920. The barrier between the first two is K = 0.183 MJ/m³. K is less than semilocal functionals can miss by for half-filled f shells, so which direction is easier isn't settled. The order has less symmetry than the crystal, and these directions are for one of its domains.", "In meV per magnetic atom, the energy along [1 −1 0] less that along [110] is made of +0.116 from spin–orbit coupling in second variation, −0.002 from making it self-consistent and +0.128 from the dipolar fields between the atoms (without a sample's shape). Half the change in each element's spin–orbit energy is Rb +0.000, Gd +0.040, Te +0.083. That splits what two elements cause together equally between them, and would add up to the first part if second order were exact.", "Orbital moments are means over a site's atoms, projected on orthogonalised (Löwdin) atomic orbitals, in second variation, and positive where parallel to the atom's spin.", "The dipolar part is summed over the spin density of the run without spin–orbit coupling. It leaves out each atom's field on itself, taking an atom to be all the points that lie nearest to it.", "In its projected form, r²SCAN sees the spin density only along the direction that is being tested, so a tilt of the spins away from that direction has no exchange field.", "The finest k-mesh has 128 points, with a smearing of 0.05 eV. The directions are compared by their free energies at that smearing. The PAW data and the cutoff, of 429 eV, are the defaults of the DFT code.", "The remaining notes are on the crystal's structure and ground state.", "In r²SCAN+rVV10, a gap as narrow as this crystal's is often half the real one, or less."]}, "run_times": {"this_property": ["r²SCAN single point (24 atoms, 16 k-points, spin-polarised): 9 s on 16 vCPUs (Intel Xeon).", "NumPy and SciPy, dipolar sum over the spin density: 7 s on 16 vCPUs (Intel Xeon).", "r²SCAN single point with force-theorem magnetic anisotropy, continued from the converged state, 2 runs (24 atoms, 16 k-points, spin-polarised): 36 s and 91 s (128-point k-mesh for the non-self-consistent bands) on 16 vCPUs (Intel Xeon).", "r²SCAN+SOC single point, 3 runs (24 atoms, 128 k-points, non-collinear): 2.4 to 3.4 min each on 16 vCPUs (Intel Xeon), summing to 8.2 min.", "Together these used 2.8 vCPU-hours."]}}